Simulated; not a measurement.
{"formula": "Cs2FeCuH6", "space_group": "P-3m1", "property": "magnetic ordering temperature, exchange couplings and magnons", "method": {"name": "r²SCAN fit to collinear orders' energies, with a classical Monte Carlo", "program": "The DFT code and UppASD 6.0.2", "known_error": "On insulators in our tests, it came within a quarter of the measured ordering temperature for 8 of 17, and was mostly too high."}, "notes": ["These values belong to the calculated collinear order, which may well not be the real one, and another order would have others.", "The couplings are from the energies of collinear orders, with the relaxed crystal held. 12 runs were made, in cells of up to 40 atoms. The k-meshes have 36 to 75 points. The order's distortion, which is averaged out of the structure, is left out of these runs too. It lowers the calculated order, so the model can understate that order's stability and its ordering temperature.", "The Curie–Weiss temperature is much rougher than an ordering temperature, and can have the wrong sign where couplings compete.", "With the same couplings, quantum spins S would have mean-field and Curie–Weiss temperatures (S + 1)/S times as large as these classical ones.", "For Cr, Mn, Fe and Ni, r²SCAN's couplings are about 1.2 to 2.2 times too strong (judging by Alaei et al., arXiv:2504.15764). Classical spins order too low, which partly hides that in the temperature.", "The remaining notes are on the crystal's structure and ground state.", "r²SCAN can choose the wrong magnetic order, or give one to a crystal that really has none.", "r²SCAN puts the magnetic metals Cr, Fe and Co too low in energy beside many of their compounds, so this crystal's energy above the hull may be too high."], "caution": "Some of these results are doubtful; see the notes after them.", "structure": {"cell": {"a": 6.203, "c": 4.741}, "sites": [["Cs", "2d", "1/3", "2/3", 0.2741], ["Fe", "1a", 0, 0, 0], ["Cu", "1b", 0, 0, 0.5], ["H", "6i", 0.1182, 0.8818, 0.7859]], "relaxed_in": "r²SCAN", "starting_structure": "a calculated one, made by putting other elements into a structure from the Materials Project or the Crystallography Open Database and relaxing it with the learned potential PET-OMat"}, "values": {"neel_temperature_K": null}, "ground_state": {"method": "r²SCAN", "program": "dft", "energy_above_hull_meV_per_atom": 15, "magnetic_order": "antiferromagnetic"}, "notes_on_the_results": {"notes": ["Those differ slightly, which adds to the error of any difference between the runs, and can by itself fail a check.", "The fit is too poor for any of the figures below to be given as a value. Such a misfit comes from couplings of more than two spins, from orbitals that are filled differently in different orders, or from longer couplings than could be fitted.", "They are fitted to E = −Σ J e·e over pairs of unit vectors, so a positive J favours parallel spins. There are 3 couplings, out to 7.8 Å, which take in those of longer bonds. Of the couplings, 2 are too small to tell from none, and taken as none. The fit misses the energies by 90 meV per spin, where those energies span 180 meV per spin. The spins are Fe 1.0 μB, by the orders' net moments.", "The chief couplings in meV, each with the first atom's number of such neighbours and how their spins lie: Fe–Fe +5.33 (12 at 7.81 Å, 33% opposed).", "All of one atom's couplings add up to: Fe +21.3 meV. In such a sum each counts as positive where it favours this order. In the model, parallel spins lie 21 meV per spin below this order, with the structure held.", "Cooled in UppASD, the model ends in another collinear order, 21 meV per spin below this order. That gain is 66.7% of the cooled state's energy. In that state the Fe–Fe pairs at 7.81 Å that are opposed in this order have a mean cosine of +1.00. The gain is under twice what the fit misses its own energies by, so it doesn't show which state is really lower.", "In a classical Monte Carlo (UppASD) the cooled state orders at 212 K, against 248 K in mean field. That state isn't the collinear order that was calculated. The Curie–Weiss temperature is +248 K for these classical spins.", "The remaining notes are on the crystal's structure and ground state.", "In its magnetic order, a distortion strains the crystal by up to 0.4% and shifts atoms by up to 0.04 Å, which is averaged out in the structure that is given.", "Without a U, the gap in r²SCAN of a compound with moments on an open d shell can be several times too narrow."]}, "run_times": {"this_property": ["r²SCAN single point, 10 runs (spin-polarised): from 10 s (20 atoms, 60 k-points) to 53 s (40 atoms, 36 k-points) on 16 vCPUs (Intel Xeon), summing to 5.0 min.", "r²SCAN single point (20 atoms, 75 k-points, spin-polarised): 18 s on 4 vCPUs (Intel Xeon).", "r²SCAN single point (20 atoms, 75 k-points, spin-polarised): 20 s on 4 vCPUs (Intel Xeon).", "UppASD, classical Heisenberg Monte Carlo temperature scan with the model's ground state (2 spins and 12 couplings per cell, supercells of some thousands of spins): 29 s on 16 vCPUs (AMD EPYC).", "Together these used 90 vCPU-minutes."]}}